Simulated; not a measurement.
{"material": "amorphous Si₀.₈Ta₀.₂O₂.₁ on GaN", "family": "amorphous insulators on GaN and silicon carbide", "design": {"channel": "GaN", "host": "Si", "guest": "Ta", "share": 0.2, "nitrogen": 0}, "what": "one cell of amorphous Si₀.₈Ta₀.₂O₂.₁", "formula": "Ta8O84Si32", "method": "Quenched from the melt with the learned potential PET-MAD, which also gave the vibrations, and relaxed with its cell in r²SCAN (our DFT code). The gap with vibrations is from one snapshot, so its difference from the gap at rest is noisy. A gap is at Γ. It passes over one filled level for every 20 anions, and up to as many empty ones that are spread over fewer than ten atoms. The optical permittivity is from r²SCAN in VASP.", "check_against_measurements": {"summary": "Barriers for holes were compared with 18 photoemission values from three groups, mostly of simple oxides on GaN. A change of insulator within one group's values was 0.63 eV off, against 1.03 eV for predicting no change, but among the metal oxides alone it was hardly better than predicting no change. Barriers for electrons failed the same check (1.6 eV off, no better than no change), and oxynitrides, the interface's own dipole and the other properties are unchecked.", "properties": {"barrier for holes": {"bar": "missed, with an error in a change of 0.63 eV, where 0.5 was allowed and predicting no change gives 1.03", "least_change_taken_as_resolved": "0.65 eV"}}, "failed": {"barrier for electrons": "an error in a change of 1.63 eV, against a bar of 0.50 and 1.60 for predicting no change"}}, "known_limit": "Against 12 measured cases on GaN and SiC, ten of this method's conduction edges were within about 0.8 eV, as often high as low. MgO's was about 3 eV too low, and that of an oxide of Al and Ti 1.5 eV too high. So a change in the barrier for electrons between insulators was no better than predicting none.", "caveats": ["By our own rule, a cell is partly crystallised if its cations' strongest Bragg peak is over half a perfect crystal's. Glassy ones have 0.15 to 0.4 of it, and some lie between.", "The hybrid's gaps of these glasses can miss those of real films by about 2 eV either way. Silica's is 9.9 eV against a measured 8.9 (Afanas'ev and Stesmans, 2000), and MgO's barriers on GaN are 2.3 eV for holes and 0.1 for electrons, against a measured 1.2 and 2.8 (Supardan and colleagues, 2019)."], "quench_ps": 13.8, "partly_crystallised": false, "density_g_cm3": 3.163, "optical_permittivity_zz": 2.42, "gap_ev": {"r2scan": 4.84, "hse06": 6.039, "dielectric_dependent_pbe0": 8.483, "dielectric_dependent_pbe0_with_vibrations": 8.444}, "cations": {"Si": {"anions_around": 4.031, "median_bond_angstrom": 1.623}, "Ta": {"anions_around": 5.125, "median_bond_angstrom": 1.93}}, "largest_force_left_ev_angstrom": 0.044, "structure_from_learned_potential": {"lattice_angstrom": [[12.418, 0.0, 0.0], [0.0, 12.418, 0.0], [0.0, 0.0, 12.418]], "sites_fractional": [["Si", 0.7767, 0.6407, 0.5331], ["Si", 0.5417, 0.7295, 0.1963], ["O", 0.4582, 0.5606, 0.6059], ["Si", 0.6989, 0.3258, 0.9286], ["O", 0.8366, 0.6476, 0.4185], ["O", 0.8136, 0.3189, 0.8739], ["O", 0.8417, 0.5407, 0.5851], ["Ta", 0.5, 0.4369, 0.9309], ["Ta", 0.7277, 0.7411, 0.7615], ["O", 0.0251, 0.5103, 0.4448], ["Si", 0.2242, 0.3878, 0.2293], ["O", 0.4553, 0.3034, 0.9769], ["Si", 0.4449, 0.1694, 0.9775], ["O", 0.6481, 0.4444, 0.964], ["O", 0.6985, 0.2553, 0.0369], ["O", 0.4114, 0.875, 0.3513], ["Si", 0.5147, 0.8152, 0.4085], ["O", 0.2946, 0.9796, 0.796], ["O", 0.1163, 0.6677, 0.9143], ["Ta", 0.9695, 0.4776, 0.1406], ["O", 0.197, 0.6256, 0.457], ["O", 0.9444, 0.4552, 0.7487], ["O", 0.8884, 0.2152, 0.697], ["O", 0.0532, 0.5904, 0.094], ["O", 0.4494, 0.6358, 0.1925], ["Ta", 0.126, 0.6801, 0.7644], ["O", 0.3773, 0.0495, 0.232], ["O", 0.006, 0.7202, 0.7047], ["Si", 0.2181, 0.7676, 0.1533], ["O", 0.307, 0.4672, 0.1629], ["O", 0.9927, 0.1584, 0.325], ["Si", 0.0268, 0.9623, 0.9056], ["Si", 0.9493, 0.5942, 0.3786], ["O", 0.1608, 0.8372, 0.4569], ["O", 0.9003, 0.1669, 0.5064], ["Si", 0.1473, 0.727, 0.3907], ["O", 0.3369, 0.3787, 0.6693], ["O", 0.7079, 0.719, 0.9184], ["Si", 0.2984, 0.1427, 0.176], ["Si", 0.1566, 0.5, 0.4476], ["O", 0.2886, 0.8766, 0.1599], ["O", 0.8171, 0.8134, 0.132], ["O", 0.4161, 0.0712, 0.6476], ["Si", 0.8631, 0.931, 0.1044], ["O", 0.7016, 0.2298, 0.6339], ["Si", 0.4443, 0.445, 0.6678], ["O", 0.5438, 0.3664, 0.6362], ["Ta", 0.2152, 0.2892, 0.6077], ["O", 0.1057, 0.7896, 0.09], ["O", 0.8038, 0.1694, 0.2083], ["O", 0.1062, 0.0487, 0.9614], ["O", 0.6055, 0.9086, 0.4323], ["O", 0.4686, 0.4822, 0.7947], ["Si", 0.9235, 0.1172, 0.2239], ["O", 0.0844, 0.414, 0.8988], ["Si", 0.8337, 0.5046, 0.7089], ["O", 0.9169, 0.5181, 0.2766], ["O", 0.5887, 0.707, 0.7059], ["O", 0.1487, 0.9465, 0.6434], ["Si", 0.5435, 0.6577, 0.5891], ["Si", 0.3689, 0.0998, 0.5281], ["Si", 0.3448, 0.0945, 0.7563], ["O", 0.1132, 0.8792, 0.8493], ["Si", 0.8729, 0.2125, 0.8239], ["O", 0.4224, 0.1325, 0.8559], ["Ta", 0.7797, 0.6889, 0.0477], ["Si", 0.0454, 0.6971, 0.0176], ["O", 0.7566, 0.0053, 0.0682], ["O", 0.6425, 0.6909, 0.1257], ["O", 0.4942, 0.8521, 0.1659], ["O", 0.6482, 0.615, 0.5228], ["O", 0.7814, 0.7438, 0.6146], ["O", 0.2791, 0.2645, 0.2271], ["O", 0.1008, 0.4013, 0.1856], ["O", 0.2092, 0.7305, 0.2765], ["O", 0.8035, 0.61, 0.7798], ["O", 0.1047, 0.3223, 0.7113], ["O", 0.7293, 0.4282, 0.7142], ["O", 0.2413, 0.7776, 0.7282], ["O", 0.4866, 0.7534, 0.5192], ["O", 0.1359, 0.2494, 0.0229], ["Si", 0.0703, 0.4302, 0.7691], ["O", 0.5715, 0.7354, 0.3234], ["O", 0.2797, 0.0111, 0.4908], ["Ta", 0.609, 0.0561, 0.4019], ["Ta", 0.6831, 0.125, 0.1183], ["O", 0.0625, 0.0237, 0.4682], ["O", 0.2165, 0.4411, 0.3471], ["O", 0.9533, 0.9909, 0.802], ["O", 0.6131, 0.2998, 0.8279], ["O", 0.19, 0.4274, 0.5454], ["O", 0.9447, 0.929, 0.0026], ["O", 0.4757, 0.0975, 0.4502], ["O", 0.3433, 0.1529, 0.0546], ["O", 0.9855, 0.2187, 0.8876], ["O", 0.2759, 0.6701, 0.087], ["O", 0.7148, 0.1126, 0.4795], ["O", 0.5486, 0.1148, 0.0355], ["O", 0.7958, 0.1068, 0.851], ["O", 0.1802, 0.09, 0.1613], ["Si", 0.1628, 0.9553, 0.5138], ["Si", 0.3932, 0.917, 0.2265], ["O", 0.0236, 0.6997, 0.3565], ["O", 0.3227, 0.2184, 0.5168], ["O", 0.9466, 0.3592, 0.0468], ["O", 0.9072, 0.9853, 0.2153], ["Si", 0.8095, 0.1566, 0.6002], ["O", 0.7632, 0.8882, 0.7932], ["Si", 0.3601, 0.5769, 0.119], ["Si", 0.0374, 0.3116, 0.9635], ["Si", 0.0177, 0.1471, 0.4558], ["Si", 0.1036, 0.1289, 0.0633], ["O", 0.8357, 0.5521, 0.0833], ["O", 0.2541, 0.1785, 0.7207], ["O", 0.9232, 0.7167, 0.9836], ["O", 0.1435, 0.5327, 0.7333], ["O", 0.6129, 0.0894, 0.2522], ["Si", 0.2023, 0.9007, 0.7523], ["O", 0.9839, 0.1421, 0.1112], ["O", 0.4259, 0.5378, 0.0104], ["O", 0.108, 0.2242, 0.5083], ["Si", 0.8258, 0.0019, 0.7734], ["Si", 0.6499, 0.3271, 0.6986], ["O", 0.8015, 0.0337, 0.6501]]}, "structure_after_r2scan": {"lattice_angstrom": [[12.416, 0.181, -0.26], [0.181, 12.312, -0.253], [-0.26, -0.253, 12.686]], "sites_fractional": [["Si", 0.7843, 0.6188, 0.5325], ["Si", 0.5516, 0.7274, 0.1905], ["O", 0.4682, 0.5665, 0.6093], ["Si", 0.6921, 0.3214, 0.9302], ["O", 0.8394, 0.6254, 0.4209], ["O", 0.806, 0.3232, 0.8793], ["O", 0.846, 0.5162, 0.587], ["Ta", 0.4901, 0.4321, 0.9256], ["Ta", 0.7584, 0.7409, 0.7543], ["O", 0.0318, 0.5018, 0.4345], ["Si", 0.2349, 0.391, 0.2294], ["O", 0.4458, 0.2972, 0.9639], ["Si", 0.44, 0.1636, 0.9759], ["O", 0.6356, 0.4392, 0.9704], ["O", 0.6964, 0.2503, 0.0333], ["O", 0.4272, 0.8767, 0.3514], ["Si", 0.5333, 0.8119, 0.4044], ["O", 0.2873, 0.969, 0.7825], ["O", 0.1233, 0.6814, 0.925], ["Ta", 0.9765, 0.4803, 0.134], ["O", 0.197, 0.6243, 0.4582], ["O", 0.9309, 0.4281, 0.7572], ["O", 0.8765, 0.2232, 0.6939], ["O", 0.0644, 0.5897, 0.0954], ["O", 0.4646, 0.6304, 0.1835], ["Ta", 0.0799, 0.7035, 0.7849], ["O", 0.3873, 0.0506, 0.2308], ["O", 0.9401, 0.7462, 0.7687], ["Si", 0.2189, 0.7689, 0.1686], ["O", 0.3161, 0.4702, 0.1709], ["O", 0.9891, 0.1712, 0.3306], ["Si", 0.0206, 0.9675, 0.9075], ["Si", 0.952, 0.5853, 0.3725], ["O", 0.1529, 0.8365, 0.4611], ["O", 0.8978, 0.1713, 0.5095], ["Si", 0.1437, 0.7244, 0.3934], ["O", 0.3345, 0.3935, 0.6746], ["O", 0.7276, 0.7296, 0.91], ["Si", 0.3074, 0.1436, 0.1738], ["Si", 0.1633, 0.4969, 0.4448], ["O", 0.2879, 0.8771, 0.1778], ["O", 0.8232, 0.8209, 0.1293], ["O", 0.4158, 0.0599, 0.6513], ["Si", 0.8666, 0.9367, 0.1005], ["O", 0.6864, 0.2116, 0.6361], ["Si", 0.4447, 0.4541, 0.6693], ["O", 0.532, 0.3596, 0.6359], ["Ta", 0.2194, 0.2939, 0.6119], ["O", 0.1052, 0.7948, 0.1056], ["O", 0.8048, 0.1776, 0.2075], ["O", 0.1014, 0.049, 0.9696], ["O", 0.6227, 0.907, 0.4265], ["O", 0.4734, 0.49, 0.7949], ["Si", 0.9276, 0.1285, 0.2239], ["O", 0.0854, 0.4191, 0.9005], ["Si", 0.825, 0.4844, 0.7065], ["O", 0.9199, 0.5141, 0.2661], ["O", 0.6131, 0.7129, 0.6964], ["O", 0.1331, 0.9559, 0.6386], ["Si", 0.5586, 0.6566, 0.5876], ["Si", 0.3703, 0.0922, 0.5336], ["Si", 0.342, 0.0843, 0.7542], ["O", 0.1072, 0.8827, 0.846], ["Si", 0.8676, 0.2211, 0.8184], ["O", 0.4178, 0.1125, 0.8592], ["Ta", 0.7852, 0.6952, 0.0412], ["Si", 0.0525, 0.6993, 0.0291], ["O", 0.7559, 0.0097, 0.0679], ["O", 0.6494, 0.6957, 0.1155], ["O", 0.4959, 0.8491, 0.1655], ["O", 0.6555, 0.5976, 0.5213], ["O", 0.7991, 0.7269, 0.6079], ["O", 0.2938, 0.2677, 0.2255], ["O", 0.1116, 0.4035, 0.1823], ["O", 0.2076, 0.7292, 0.2858], ["O", 0.7956, 0.5916, 0.7761], ["O", 0.1166, 0.3385, 0.714], ["O", 0.7205, 0.4126, 0.7048], ["O", 0.1933, 0.7701, 0.7128], ["O", 0.5066, 0.7508, 0.5101], ["O", 0.1378, 0.2496, 0.0188], ["Si", 0.0588, 0.4359, 0.7747], ["O", 0.5864, 0.732, 0.3156], ["O", 0.2752, 0.0076, 0.4965], ["Ta", 0.6083, 0.0551, 0.4002], ["Ta", 0.6809, 0.1286, 0.1224], ["O", 0.0591, 0.0286, 0.4604], ["O", 0.2284, 0.4389, 0.3487], ["O", 0.9519, 0.9988, 0.8029], ["O", 0.6069, 0.2967, 0.8257], ["O", 0.1937, 0.4272, 0.5426], ["O", 0.9401, 0.9323, 0.997], ["O", 0.4749, 0.0854, 0.4577], ["O", 0.3435, 0.1491, 0.0534], ["O", 0.9858, 0.2248, 0.8768], ["O", 0.277, 0.6716, 0.0999], ["O", 0.7166, 0.1131, 0.476], ["O", 0.5462, 0.1152, 0.038], ["O", 0.7924, 0.1158, 0.8399], ["O", 0.1872, 0.0967, 0.1616], ["Si", 0.1565, 0.9588, 0.513], ["Si", 0.4007, 0.9165, 0.2305], ["O", 0.0199, 0.6944, 0.3569], ["O", 0.326, 0.2149, 0.527], ["O", 0.9517, 0.3612, 0.0396], ["O", 0.9194, 0.9954, 0.2065], ["Si", 0.8044, 0.1544, 0.5954], ["O", 0.7634, 0.8964, 0.7835], ["Si", 0.3642, 0.5749, 0.1204], ["Si", 0.0408, 0.3145, 0.9571], ["Si", 0.0135, 0.1544, 0.4586], ["Si", 0.1048, 0.136, 0.0682], ["O", 0.8451, 0.5562, 0.0741], ["O", 0.2572, 0.1784, 0.7207], ["O", 0.9311, 0.7178, 0.9906], ["O", 0.0917, 0.5566, 0.7409], ["O", 0.6179, 0.091, 0.2552], ["Si", 0.185, 0.9006, 0.7424], ["O", 0.9896, 0.1587, 0.1195], ["O", 0.4121, 0.5309, 0.0072], ["O", 0.1062, 0.2274, 0.5167], ["Si", 0.8246, 0.0071, 0.7657], ["Si", 0.6383, 0.3153, 0.698], ["O", 0.8103, 0.0315, 0.6422]]}, "run_times": ["r²SCAN and HSE06 on the channel's crystal in our DFT code (4 atoms): 11 s on 16 vCPUs (Intel Xeon).", "melt, quench and vibrations of the glass with PET-MAD, 6 runs (124 atoms): 1,035 to 2,204 s each on 4 vCPUs (AMD EPYC, Intel Xeon).", "r²SCAN relaxation of the glass in our DFT code, 6 runs (124 atoms): 179 to 843 s each on 16 vCPUs (AMD EPYC).", "levels of the glass in our DFT code, once with HSE06 and twice with dielectric-dependent PBE0, 6 runs (124 atoms): 319 to 1,192 s each on 16 vCPUs (AMD EPYC, Intel Xeon).", "melt and quench of the insulator on the channel with PET-MAD, 10 runs (301 atoms): 680 to 3,142 s each on 16 vCPUs (AMD EPYC, Intel Xeon).", "r²SCAN relaxation of the stack in our DFT code, 10 runs (391 atoms): 357 to 990 s each on 16 vCPUs (AMD EPYC, Intel Xeon)."]}